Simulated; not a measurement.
{"formula": "Sc4TiAl", "space_group": "Cmmm", "property": "plasma frequency and Fermi velocity", "method": {"name": "r²SCAN", "program": "The DFT code and BoltzTraP2 26.3.1", "known_error": "In our tests on 28 metals, its plasma frequencies missed the measured ones by 13% in the median and were mostly too high, most of all in the magnets Fe and FeSn, at 1.7 and 2.6 times the measured."}, "notes": ["BoltzTraP2 interpolated the bands from 6600 irreducible k-points. The sums over the Fermi surface are at 300 K, without spin–orbit coupling. The plasma frequency is Drude's, unscreened. All electrons are taken to have one mean free path λ, which isn't calculated. Correlations that make electrons heavier are left out.", "These are the figures of the magnetic order that is given, and can change much with that order.", "The remaining notes are on the crystal's structure and ground state.", "r²SCAN can give a metal moments that are too large, or that the real one lacks, and can choose the wrong order."], "values": {"plasma_frequency_eV": 2.48, "rms_fermi_velocity_1e5_m_per_s": 2.32, "resistivity_times_mean_free_path_1e-16_ohm_m2": 19.7, "lowest_plasma_frequency_eV": 1.68, "highest_plasma_frequency_eV": 2.82, "resistivity_times_mean_free_path_along_best_axis_1e-16_ohm_m2": 15.4, "resistivity_times_mean_free_path_along_worst_axis_1e-16_ohm_m2": 43.0}, "structure": {"cell": {"a": 4.412, "b": 13.52, "c": 4.389}, "sites": [["Sc", "4i", 0, 0.3427, 0], ["Sc", "4j", 0, 0.1529, 0.5], ["Ti", "2a", 0, 0, 0], ["Al", "2c", 0.5, 0, 0.5]], "relaxed_in": "r²SCAN", "starting_structure": "a calculated one from the Alexandria database"}, "ground_state": {"method": "r²SCAN", "program": "dft", "energy_above_hull_meV_per_atom": 73, "magnetic_order": "antiferromagnetic"}, "notes_on_the_results": {"notes": ["The plasma frequency is 2.82 eV along a, 2.79 along c and 1.68 along b, with a root mean square of 2.48. On their own k-mesh, these sums have 0.95 states per eV and atom at the Fermi level.", "The resistivity times λ is 15.4 × 10⁻¹⁶ Ω m² along a, 15.7 along c and 43.0 along b, with a harmonic mean of 19.7."]}, "run_times": {"this_property": ["r²SCAN single point with band energies, 21 runs (12 atoms, 360 k-points, spin-polarised): from 31 s (bands at 70 k-points) to 1.9 min (bands at 822 k-points) on 16 vCPUs (Intel Xeon), summing to 22 min.", "BoltzTraP2, band interpolation and Boltzmann transport, 5 runs (12 atoms, 18 bands): from 3 s (70 irreducible k-points) to 43 s (2,464 irreducible k-points) on 4 vCPUs (AMD EPYC), summing to 64 s.", "BoltzTraP2, band interpolation and Boltzmann transport (12 atoms, 18 bands, 6,600 irreducible k-points): 3.3 min on 32 vCPUs (AMD EPYC).", "Together these used 7.7 vCPU-hours."]}}